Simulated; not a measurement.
{"formula": "VMoAs4", "space_group": "Cm", "property": "electric field gradients and quadrupole couplings", "method": {"name": "r²SCAN", "program": "dft", "known_error": "In our tests on 74 crystals, none a known magnet or with a U, 83 quadrupole couplings lay typically 10% from the measured ones, but small ones can be far off, and in four salts with nearly degenerate d orbitals Fe's Mössbauer splittings were mostly 1.6 to 3 times too large."}, "notes": ["The gradients are for atoms at rest. Vzz is the tensor's principal value of largest size. A coupling is the size of eQVzz/h, for the isotope's tabulated quadrupole moment Q (Stone, IAEA, INDC(NDS)-0833, 2021). A site's number counts its element's sites in the structure's order.", "The gradients are those of the magnetic state, whose order, uneven filling of the orbitals or slight distortion can give a site a gradient or an asymmetry that the structure's symmetry forbids. Where it makes a site's atoms differ, the largest is given. An NQR line leaves out the hyperfine field of that order, which would split it.", "The remaining notes are on the crystal's structure and ground state.", "r²SCAN can give a metal moments that are too large, or that the real one lacks, and can choose the wrong order."], "caution": "Some of these results are doubtful; see the notes after them.", "values": {"sites": {"V": {"Vzz_1e21_V_per_m2": -2.52, "asymmetry": 0.85, "isotope": "51V", "quadrupole_coupling_size_MHz": 3.17, "highest_NQR_line_MHz": 0.626}, "Mo": {"Vzz_1e21_V_per_m2": 5.67, "asymmetry": 0.77, "isotope": "95Mo", "quadrupole_coupling_size_MHz": 3.02, "highest_NQR_line_MHz": 0.829}, "As1": {"Vzz_1e21_V_per_m2": -17.1, "asymmetry": 0.44, "Vzz_axis": "at 83° to its shortest bond (to As)", "isotope": "75As", "quadrupole_coupling_size_MHz": 128, "highest_NQR_line_MHz": 66.2}, "As2": {"Vzz_1e21_V_per_m2": 15.3, "asymmetry": 0.92, "Vzz_axis": "at 15° to its shortest bond (to As)", "isotope": "75As", "quadrupole_coupling_size_MHz": 115, "highest_NQR_line_MHz": 65.2}, "As3": {"Vzz_1e21_V_per_m2": -5.95, "asymmetry": 0.22, "Vzz_axis": "along c", "isotope": "75As", "quadrupole_coupling_size_MHz": 44.8, "highest_NQR_line_MHz": 22.6}, "As4": {"Vzz_1e21_V_per_m2": -5.74, "asymmetry": 0.2, "Vzz_axis": "along its bonds to As and V", "isotope": "75As", "quadrupole_coupling_size_MHz": 43.2, "highest_NQR_line_MHz": 21.7}}}, "structure": {"cell": {"a": 9.09, "b": 3.31, "c": 7.597, "beta": 119.64}, "sites": [["V", "2a", 0, 0, 0], ["Mo", "2a", 0.3126, 0, 0.3984], ["As", "2a", 0.013, 0, 0.6724], ["As", "2a", 0.3045, 0, 0.7371], ["As", "2a", 0.5581, 0, 0.2992], ["As", "2a", 0.7515, 0, 0.0933]], "relaxed_in": "r²SCAN", "starting_structure": "a calculated one from the Open Quantum Materials Database"}, "ground_state": {"method": "r²SCAN", "program": "dft", "energy_above_hull_meV_per_atom": 0, "magnetic_order": "ferromagnetic"}, "notes_on_the_results": {"notes": ["By Löwdin's projections, As1's p orbital along the axis of Vzz holds 1.29 electrons, and the two across it 1.04 each on average; As2's p orbital along the axis of Vzz holds 0.97 electrons, and the two across it 1.22 each on average; As3's p orbital along the axis of Vzz holds 1.22 electrons, and the two across it 1.12 each on average. These counts move charge from anions to cations, so they compare only between sites with like neighbours, and to about 0.03 electron. In our tests such counts followed large changes of a gradient, but not always those of about 10%.", "At V and Mo, a coarser mesh of k-points may change the gradient by up to a quarter, or by 0.04 × 10²¹ V/m² where it is small.", "Where the asymmetry is near 1, Vzz's sign and axis say little."]}, "run_times": {"this_property": ["r²SCAN single point with electric field gradients, 2 runs (6 atoms, spin-polarised): 2.0 min (1,920 k-points) and 4.5 min (4,320 k-points) on 16 vCPUs (AMD EPYC).", "r²SCAN single point (6 atoms, 1,152 k-points, spin-polarised): 87 s on 16 vCPUs (AMD EPYC).", "Together these used 2.1 vCPU-hours."]}}